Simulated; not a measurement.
{"formula": "ZnGe13Si17P", "space_group": "P1", "property": "electric field gradients and quadrupole couplings", "method": {"name": "r²SCAN", "program": "dft", "known_error": "In our tests on 74 crystals, 83 quadrupole couplings of various elements lay typically 10% from the measured ones, and within 25% four times in five, though small ones can be far off."}, "notes": ["The gradients are for atoms at rest. Vzz is the tensor's principal value of largest size. A coupling is the size of eQVzz/h, for the isotope's tabulated quadrupole moment Q (Stone, IAEA, INDC(NDS)-0833, 2021). A site's number counts its element's sites in the structure's order."], "caution": "Some of these results are doubtful; see the notes after them.", "structure": {"cell": {"a": 6.783, "b": 10.317, "c": 10.332, "alpha": 81.85, "beta": 83.81, "gamma": 70.98}, "sites": [["Zn", "1a", 0.0041, -0.0007, 0.0002], ["Ge", "1a", 0.3626, 0.8032, 0.3465], ["Ge", "1a", 0.3652, 0.6755, 0.7211], ["Ge", "1a", 0.3688, 0.2979, 0.8545], ["Ge", "1a", 0.492, 0.6914, 0.9323], ["Ge", "1a", 0.4944, 0.1865, 0.4271], ["Ge", "1a", 0.5017, 0.0573, 0.8039], ["Ge", "1a", 0.4984, 0.5608, 0.3038], ["Ge", "1a", 0.8654, 0.3604, 0.6619], ["Ge", "1a", 0.8737, 0.615, 0.9145], ["Ge", "1a", 0.8814, 0.9819, 0.7951], ["Ge", "1a", 0.9869, 0.3738, 0.8721], ["Ge", "1a", 0.9938, 0.1217, 0.6106], ["Ge", "1a", 0.9947, 0.5048, 0.4878], ["Si", "1a", 0.3612, 0.5488, 0.1033], ["Si", "1a", 0.3649, 0.1731, 0.2206], ["Si", "1a", 0.3682, 0.0443, 0.6002], ["Si", "1a", 0.3695, 0.4222, 0.4772], ["Si", "1a", 0.4915, 0.4372, 0.6779], ["Si", "1a", 0.4955, 0.3161, 0.0575], ["Si", "1a", 0.4968, 0.8157, 0.5498], ["Si", "1a", 0.502, 0.9389, 0.1733], ["Si", "1a", 0.8628, 0.2335, 0.0429], ["Si", "1a", 0.8658, 0.7396, 0.5372], ["Si", "1a", 0.8697, 0.86, 0.1644], ["Si", "1a", 0.8704, 0.1099, 0.4058], ["Si", "1a", 0.874, 0.4823, 0.285], ["Si", "1a", 0.9857, 0.8769, 0.3654], ["Si", "1a", 0.9907, 0.753, 0.7365], ["Si", "1a", 0.9928, 0.6279, 0.1212], ["Si", "1a", 0.9942, 0.2507, 0.2384], ["P", "1a", 0.3717, 0.9251, 0.98]], "relaxed_in": "r²SCAN", "starting_structure": "a calculated one from the Open Quantum Materials Database"}, "values": {"sites": {"Zn": {"Vzz_1e21_V_per_m2": 1.61, "asymmetry": 0.88, "Vzz_axis": "at 26° to its shortest bond (to P)", "isotope": "67Zn", "quadrupole_coupling_size_MHz": 4.74, "highest_NQR_line_MHz": 1.28}, "Ge1": {"Vzz_1e21_V_per_m2": 2.0, "asymmetry": 0.56, "isotope": "73Ge", "quadrupole_coupling_size_MHz": 9.5, "highest_NQR_line_MHz": 1.54}, "Ge2": {"Vzz_1e21_V_per_m2": 3.7, "asymmetry": 0.4, "isotope": "73Ge", "quadrupole_coupling_size_MHz": 17.5, "highest_NQR_line_MHz": 2.88}, "Ge3": {"Vzz_1e21_V_per_m2": 2.34, "asymmetry": 0.89, "isotope": "73Ge", "quadrupole_coupling_size_MHz": 11.1, "highest_NQR_line_MHz": 1.72}, "Ge4": {"Vzz_1e21_V_per_m2": 7.39, "asymmetry": 0.39, "isotope": "73Ge", "quadrupole_coupling_size_MHz": 35.0, "highest_NQR_line_MHz": 5.77}, "Ge5": {"Vzz_1e21_V_per_m2": -0.93, "asymmetry": 0.95, "isotope": "73Ge", "quadrupole_coupling_size_MHz": 4.38, "highest_NQR_line_MHz": 0.675}, "Ge6": {"Vzz_1e21_V_per_m2": 8.39, "asymmetry": 0.42, "isotope": "73Ge", "quadrupole_coupling_size_MHz": 39.7, "highest_NQR_line_MHz": 6.53}, "Ge7": {"Vzz_1e21_V_per_m2": 2.22, "asymmetry": 0.24, "isotope": "73Ge", "quadrupole_coupling_size_MHz": 10.5, "highest_NQR_line_MHz": 1.74}, "Ge8": {"Vzz_1e21_V_per_m2": -2.1, "asymmetry": 0.37, "isotope": "73Ge", "quadrupole_coupling_size_MHz": 9.93, "highest_NQR_line_MHz": 1.64}, "Ge9": {"Vzz_1e21_V_per_m2": 2.97, "asymmetry": 0.86, "isotope": "73Ge", "quadrupole_coupling_size_MHz": 14.1, "highest_NQR_line_MHz": 2.2}, "Ge10": {"Vzz_1e21_V_per_m2": -7.78, "asymmetry": 0.4, "isotope": "73Ge", "quadrupole_coupling_size_MHz": 36.9, "highest_NQR_line_MHz": 6.07}, "Ge11": {"Vzz_1e21_V_per_m2": -4.02, "asymmetry": 0.24, "isotope": "73Ge", "quadrupole_coupling_size_MHz": 19.0, "highest_NQR_line_MHz": 3.16}, "Ge12": {"Vzz_1e21_V_per_m2": 2.35, "asymmetry": 0.03, "isotope": "73Ge", "quadrupole_coupling_size_MHz": 11.1, "highest_NQR_line_MHz": 1.85}, "Ge13": {"Vzz_1e21_V_per_m2": 2.3, "asymmetry": 0.18, "isotope": "73Ge", "quadrupole_coupling_size_MHz": 10.9, "highest_NQR_line_MHz": 1.81}, "Si1": {"Vzz_1e21_V_per_m2": 1.25, "asymmetry": 0.83}, "Si2": {"Vzz_1e21_V_per_m2": 1.1, "asymmetry": 0.55}, "Si3": {"Vzz_1e21_V_per_m2": -1.15, "asymmetry": 0.61}, "Si4": {"Vzz_1e21_V_per_m2": -0.87, "asymmetry": 0.27}, "Si5": {"Vzz_1e21_V_per_m2": -0.91, "asymmetry": 0.62}, "Si6": {"Vzz_1e21_V_per_m2": -1.12, "asymmetry": 0.82}, "Si7": {"Vzz_1e21_V_per_m2": -1.06, "asymmetry": 0.99}, "Si8": {"Vzz_1e21_V_per_m2": 2.66, "asymmetry": 0.79}, "Si9": {"Vzz_1e21_V_per_m2": -2.34, "asymmetry": 0.6}, "Si10": {"Vzz_1e21_V_per_m2": 0.95, "asymmetry": 0.23}, "Si11": {"Vzz_1e21_V_per_m2": -2.55, "asymmetry": 0.15}, "Si12": {"Vzz_1e21_V_per_m2": -0.93, "asymmetry": 0.9}, "Si13": {"Vzz_1e21_V_per_m2": -0.91, "asymmetry": 0.94}, "Si14": {"Vzz_1e21_V_per_m2": 1.21, "asymmetry": 0.66}, "Si15": {"Vzz_1e21_V_per_m2": -0.92, "asymmetry": 0.96}, "Si16": {"Vzz_1e21_V_per_m2": 0.97, "asymmetry": 0.64}, "Si17": {"Vzz_1e21_V_per_m2": -0.73, "asymmetry": 0.24}, "P": {"Vzz_1e21_V_per_m2": -6.11, "asymmetry": 0.17}}}, "ground_state": {"method": "r²SCAN", "program": "dft", "energy_above_hull_meV_per_atom": 50, "magnetic_order": "none"}, "notes_on_the_results": {"notes": ["At Zn, a coarser mesh of k-points changes the gradient by 10%.", "At Ge1, Ge2, Ge3, Ge4, Ge5, Ge6, Ge7, Ge8, Ge9, Ge10, Ge11, Ge12, Ge13, Si1, Si2, Si3, Si4, Si5, Si6, Si7, Si8, Si9, Si10, Si11, Si12, Si13, Si14, Si15, Si16, Si17 and P, a coarser mesh of k-points may change the gradient by up to a quarter, or by 0.04 × 10²¹ V/m² where it is small.", "Where the asymmetry is near 1, Vzz's sign and axis say little.", "The remaining notes are on the crystal's structure and ground state.", "The ground state's Fermi level lies about 0.5 eV below a gap of about 0.5 eV, with 1 hole between them for every 32 atoms."]}, "run_times": {"this_property": ["r²SCAN single point with electric field gradients, 2 runs (32 atoms): 53 s (96 k-points) and 83 s (180 k-points) on 16 vCPUs (AMD EPYC)."]}}